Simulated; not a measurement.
{"formula": "Sc2Pd2Ga", "space_group": "Immm", "property": "plasma frequency and Fermi velocity", "method": {"name": "r²SCAN", "program": "The DFT code and BoltzTraP2 26.3.1", "known_error": "In our tests on 28 metals, its plasma frequencies missed the measured ones by 13% in the median and were mostly too high, most of all in the magnets Fe and FeSn, at 1.7 and 2.6 times the measured."}, "notes": ["BoltzTraP2 interpolated the bands from 1024 irreducible k-points. The sums over the Fermi surface are at 300 K, without spin–orbit coupling. The plasma frequency is Drude's, unscreened. All electrons are taken to have one mean free path λ, which isn't calculated. Correlations that make electrons heavier are left out."], "values": {"plasma_frequency_eV": 4.27, "rms_fermi_velocity_1e5_m_per_s": 4.68, "resistivity_times_mean_free_path_1e-16_ohm_m2": 13.5, "lowest_plasma_frequency_eV": 2.17, "highest_plasma_frequency_eV": 5.41, "resistivity_times_mean_free_path_along_best_axis_1e-16_ohm_m2": 9.82, "resistivity_times_mean_free_path_along_worst_axis_1e-16_ohm_m2": 42.7}, "structure": {"cell": {"a": 4.286, "b": 5.471, "c": 7.712}, "sites": [["Sc", "4i", 0, 0, 0.2997], ["Pd", "4g", 0, 0.2622, 0], ["Ga", "2b", 0, 0.5, 0.5]], "relaxed_in": "r²SCAN", "starting_structure": "a calculated one from the Alexandria database"}, "ground_state": {"method": "r²SCAN", "program": "dft", "energy_above_hull_meV_per_atom": 55, "magnetic_order": "none"}, "notes_on_the_results": {"notes": ["The plasma frequency is 5.41 eV along a, 4.56 along c and 2.17 along b, with a root mean square of 4.27. On their own k-mesh, these sums have 0.58 states per eV and atom at the Fermi level.", "The resistivity times λ is 9.82 × 10⁻¹⁶ Ω m² along a, 10.3 along c and 42.7 along b, with a harmonic mean of 13.5."]}, "run_times": {"this_property": ["r²SCAN single point with band energies, 4 runs (5 atoms, 576 k-points): from 9 s (bands at 381 k-points) to 21 s (bands at 320 k-points) on 4 vCPUs (AMD EPYC), summing to 58 s.", "r²SCAN single point with band energies (5 atoms, 576 k-points, bands at 1,024 k-points): 10 s on 16 vCPUs (AMD EPYC).", "BoltzTraP2, band interpolation and Boltzmann transport, 3 runs (5 atoms, 5 bands): from 4 s (152 irreducible k-points) to 7 s (1,024 irreducible k-points) on 4 vCPUs (Intel Xeon), summing to 16 s.", "Together these used 7.6 vCPU-minutes."]}}